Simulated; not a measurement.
{"formula": "Ni4GaP", "space_group": "Pmc2_1", "property": "relaxed structure and formation energy", "method": {"name": "r²SCAN", "program": "dft", "known_error": "On alloys and other crystals with few anions or none in our tests, it missed measured formation enthalpies by 0.05 eV per atom and volumes by 1.5% on average. Its competing phases and elements may have used any of our builds. Put on one zero, their energies agreed within 0.13 meV per atom in nine of ten, but about one magnetic run in fifty ended in another state."}, "notes": ["A learned potential took the relaxation's first steps, and DFT finished it. No distortion of lower symmetry was looked for, except any that an order of spins or orbitals brings, so the crystal may be unstable against one.", "The hull is built from a list of measured and predicted phases of these elements, in the same method. Most of those were relaxed by a learned potential and then loosely by DFT, which in a few left the potential's cell as it was.", "In our tests the cohesive energies of 22 transition metals missed by 0.4 eV per atom on average, and a compound carries its elements' errors in proportion.", "The states at the Fermi level are averaged over about 0.1 eV.", "A label such as Ni1 counts that element's sites, in the structure's order.", "Our list of phases has no other structure of this formula, so none was compared."], "values": {"formation_energy_eV_per_atom": -0.409, "energy_above_hull_meV_per_atom": 53, "cohesive_energy_eV_per_atom": 4.55, "band_gap_eV": 0.0, "states_at_fermi_level_per_eV_per_atom": 0.29, "unenhanced_sommerfeld_coefficient_mJ_per_K2_per_mol_of_atoms": 0.7, "density_g_per_cm3": 8.16, "volume_Å3_per_atom": 11.38, "magnetic_order": "none", "dimensions_of_bonding": 3, "is_polar": true, "nearest_neighbours_Å": {"Ni–P": 2.12, "Ni–Ga": 2.31}, "neighbours": {"Ni1": "4 P (2 at 2.37 and 2 at 2.57 Å), 1 Ga at 2.43 Å and 8 Ni at 2.61 to 2.86 Å", "Ni2": "2 P at 2.16 Å, 2 Ga at 2.31 and 2.38 Å and 8 Ni at 2.50 to 2.93 Å", "Ni3": "2 P at 2.12 and 2.23 Å, 2 Ga at 2.38 Å and 8 Ni at 2.50 to 2.95 Å", "Ni4": "1 P at 2.26 Å, 4 Ga (2 at 2.45 and 2 at 2.52 Å) and 8 Ni at 2.58 to 2.95 Å", "Ga": "9 Ni at 2.31 to 2.52 Å", "P": "9 Ni at 2.12 to 2.57 Å"}, "shortest_distances_of_other_pairs_Å": {"Ga–Ga": 3.29}, "lowest_mixture_of_other_formulas": [{"formula": "Ni5GaP", "space_group": "P4/mmm", "share_of_atoms": 0.667, "formation_energy_eV_per_atom": -0.449, "structure_is_by_analogy": true}, {"formula": "Ni2P", "space_group": "Fm-3m", "share_of_atoms": 0.214, "formation_energy_eV_per_atom": -0.524, "structure_is_from": "Alexandria"}, {"formula": "Ni2Ga3", "space_group": "P-3m1", "share_of_atoms": 0.119, "formation_energy_eV_per_atom": -0.426, "structure_is_from": "the Materials Project"}], "energy_above_that_mixture_meV_per_atom": 53}, "structure": {"cell": {"a": 3.455, "b": 6.873, "c": 5.753}, "sites": [["Ni", "2a", 0, 0.0821, 0], ["Ni", "2a", 0, 0.2912, 0.3815], ["Ni", "2b", 0.5, 0.1687, 0.6602], ["Ni", "2b", 0.5, 0.4074, 0.08], ["Ga", "2a", 0, 0.3841, 0.7799], ["P", "2b", 0.5, 0.1234, 0.2767]], "relaxed_in": "r²SCAN", "before_relaxation": {"source": "a calculated one, made by putting other elements into a structure from the Materials Project or the Crystallography Open Database and relaxing it with the learned potential PET-OMat", "space_group": "Pmc2_1", "cell": {"a": 3.562, "b": 6.99, "c": 5.607}, "sites": [["Ni", "2a", 0, 0.0744, 0], ["Ni", "2a", 0, 0.289, 0.3758], ["Ni", "2b", 0.5, 0.1702, 0.6648], ["Ni", "2b", 0.5, 0.4177, 0.0848], ["Ga", "2a", 0, 0.3814, 0.7877], ["P", "2b", 0.5, 0.1272, 0.2679]]}}, "notes_on_the_results": {"notes": ["Through its 4 P, Ni1 shares edges with 8 Ni, and corners with 16 Ni (Ni–P–Ni 69 to 147°). Through their 2 P, Ni2 and Ni3 each share edges with 2 Ni, and corners with 12 Ni (Ni–P–Ni 69 to 147°). Through its 1 P, Ni4 shares corners with 8 Ni (Ni–P–Ni 71 to 136°). That count leaves out Ga.", "The formation energy is relative to ferromagnetic fcc Ni, α-Ga and black P (measured enthalpies usually start from red P or else from white P, which lies higher).", "The Ni₂P in the mixture lies 33 meV per atom below a measured form, which is in space group P-62m (COD 1537576).", "No lower state came from starting with parallel spins.", "It has no gap, as the valence and conduction bands overlap, by at least 0.60 eV."]}, "run_times": {"relaxation_and_ground_state": ["The learned potential PET-OMat, first guess at the structure, which DFT may not use (12 atoms): 10 s on 4 vCPUs (AMD EPYC).", "r²SCAN single point, 5 runs (12 atoms): from 17 s (240 k-points, light settings) to 39 s (600 k-points) on 4 vCPUs (AMD EPYC), summing to 2.4 min.", "r²SCAN relaxation (12 atoms, 280 k-points, 7 steps): 19 s on 16 vCPUs (AMD EPYC).", "r²SCAN single point with band energies, 2 runs (12 atoms, 320 k-points): 21 s (bands at 282 k-points) and 47 s (bands at 891 k-points) on 16 vCPUs (AMD EPYC).", "r²SCAN single point with band energies, 2 runs (12 atoms, 320 k-points): 30 s (bands at 10 k-points) and 42 s (bands at 59 k-points) on 4 vCPUs (AMD EPYC).", "Together these used 38 vCPU-minutes."]}}